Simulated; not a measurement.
{"formula": "Ba2MgAl3Ge4", "space_group": "P-4m2", "property": "optical response and colour of a metal", "method": {"name": "r²SCAN", "program": "dft", "known_error": "In our tests on 21 metals, its reflectance near 633 nm missed the measured one by 4 percentage points in the median, but by 19 to 28 in copper, TiN and AuAl₂, and in an earlier test by 38 in VN."}, "notes": ["The spectrum is that of independent particles, without local fields or spin–orbit coupling. The free electrons' damping isn't calculated, but taken as 0.1 eV. The transitions between bands are smeared by 0.1 eV, and their lifetimes, which would smooth peaks and dips, are left out.", "A reflectance is a flat surface's at normal incidence, and the colour is that of its mirror reflection in daylight. They and ε are means over polarisations. The film is free-standing and has that mean ε, and the sunlight is AM1.5G. The sphere is far smaller than the wavelength, and a value for a range is a mean over photon energy. The dip is the lowest clear local minimum from 390 to 750 nm, and its place is only rough.", "The lowest plasmon is taken as the first energy at which ε₁ rises through zero with an ε₂ under 2, or under 5 if that zero is sharp. The strongest peak of energy loss can lie far higher. Over 8 eV ε₁ often grazes zero, so the plasmon can be many eV wide, and another zero could have counted. Its energy hasn't been tested against measurement."], "structure": {"cell": {"a": 4.772, "c": 10.265}, "sites": [["Ba", "2g", 0, 0.5, 0.2611], ["Mg", "1a", 0, 0, 0], ["Al", "1b", 0.5, 0.5, 0], ["Al", "2g", 0, 0.5, 0.6129], ["Ge", "1c", 0.5, 0.5, 0.5], ["Ge", "1d", 0, 0, 0.5], ["Ge", "2g", 0, 0.5, 0.8674]], "relaxed_in": "r²SCAN", "starting_structure": "a calculated one from the Alexandria database"}, "values": {"unscreened_plasma_energy_of_free_electrons_eV": 4.84, "least_unscreened_plasma_energy_over_polarisations_eV": 1.01, "polarisation_of_plasmon_and_onset": "across c", "lowest_plasmon_eV": 12.57, "interband_onset_eV": null, "reflectance_percent": {"450 nm": 54, "550 nm": 50, "633 nm": 45, "650 nm": 45}, "permittivity_at_633_nm": {"ε1": 9.5, "ε2": 16}, "dip_in_reflectance": {"wavelength_nm": 630, "reflectance_percent": 45}, "interband_ε2": {"0.5 eV": 19, "0.75 eV": 14, "1 eV": 12, "1.25 eV": 12, "1.5 eV": 10, "2 eV": 16, "3 eV": 21, "5 eV": 6.0}, "colour_CIELAB": {"L*": 75, "a*": -2, "b*": -5, "C*": 6}, "sunlight_absorbed_by_an_opaque_piece_percent": 45, "daylight_through_a_10_nm_film_percent": 22, "width_of_hyperbolic_range_eV": 0.63, "absorption_of_a_small_sphere_in_water_um2_per_um3": {"400 to 700 nm": 11, "700 to 1350 nm": 6.7}, "mean_interband_ε2_from_800_to_2500_nm": 13}, "ground_state": {"method": "r²SCAN", "program": "dft", "energy_above_hull_meV_per_atom": 73, "magnetic_order": "none"}, "notes_on_the_results": {"notes": ["The free electrons' plasma energy is 4.84 eV (5.9 across c and 1.0 along c). The plasmon is given for light polarised across c, where the crystal conducts best. That polarisation's ε₁ first rises through zero at 1.65 eV, but with an ε₂ of 11 that is too damped to count as a plasmon. The lowest zero that is sharp, or has little loss, is the plasmon at 12.57 eV.", "Up to 8 eV, the mean ε₂ of the transitions between bands has a local peak of 22 at 2.6 eV. For light polarised across c, the ε₂ of the transitions between bands is already over 1 at 0.3 eV, the lowest energy that is looked at, so no onset is given. A clear window, in which it stays under 1 just above the plasmon, is looked for only where the plasmon lies under 5 eV.", "At 633 nm, by axis, ε is 4.5 + 13i across c and 20 + 23i along c. Depending on the polarisation, it reflects 41% across c and 52% along c, a contrast of 10 points by the unrounded values.", "Between 0.5 and 5 eV, a small sphere of it in water absorbs with its most prominent peak at 1.54 eV, where its cross-section for each volume is 10 μm² per μm³ and ε is −2.5 + 11i for the polarisation that absorbs most. By 5 eV that cross-section has risen further, to 74. The sphere's plasmon needs ε₁ near −3.5 and a small ε₂.", "From 0.45 eV to 1.08 eV the crystal is hyperbolic: ε₁ is negative for one polarisation and positive for another, and in both larger in size than ε₂. The loss matters least at 0.83 eV, where ε is −40 + 20i across c and 19 + 9.4i along c. Its lower end is set by the positive ε₁, and just beyond it ε is 14 + 14i along c. Its upper end is set by the negative ε₁, and just beyond it ε is −17 + 17i across c."]}, "run_times": {"this_property": ["r²SCAN single point with independent-particle optics (10 atoms, 294 k-points, 147-point k-mesh for the optics, 126 bands, k·p interpolation between the k-points): 74 s on 4 vCPUs (AMD EPYC)."]}}